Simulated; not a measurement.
{"formula": "K3PdH3", "space_group": "P4_2/mnm", "property": "electric field gradients and quadrupole couplings", "method": {"name": "r²SCAN", "program": "dft", "known_error": "In our tests on 74 crystals, 83 quadrupole couplings of various elements lay typically 10% from the measured ones, and within 25% four times in five, though small ones can be far off."}, "notes": ["The gradients are for atoms at rest. Vzz is the tensor's principal value of largest size. A coupling is the size of eQVzz/h, for the isotope's tabulated quadrupole moment Q (Stone, IAEA, INDC(NDS)-0833, 2021). A site's number counts its element's sites in the structure's order.", "Our tests had no ²H.", "The remaining notes are on the crystal's structure and ground state.", "The gap in r²SCAN is typically 20 to 30% too narrow, by our tests."], "caution": "Some of these results are doubtful; see the notes after them.", "structure": {"cell": {"a": 10.744, "c": 10.26}, "sites": [["K", "4f", 0.2063, 0.2063, 0], ["K", "4g", 0.2045, 0.7955, 0], ["K", "16k", -0.0042, 0.2502, 0.2899], ["Pd", "2a", 0, 0, 0], ["Pd", "2b", 0, 0, 0.5], ["Pd", "4c", 0, 0.5, 0], ["H", "4e", 0, 0, 0.1636], ["H", "4f", 0.3897, 0.3897, 0], ["H", "8i", -0.0005, 0.3451, 0], ["H", "8j", 0.245, 0.245, 0.2553]], "relaxed_in": "r²SCAN", "starting_structure": "a measured one, of the deuterated compound, from the Crystallography Open Database"}, "values": {"sites": {"K1": {"Vzz_1e21_V_per_m2": 0.9, "asymmetry": 0.3, "Vzz_axis": "at right angles to c (towards a neighbouring H)", "isotope": "39K", "quadrupole_coupling_size_MHz": 1.31, "highest_NQR_line_MHz": 0.666}, "K2": {"Vzz_1e21_V_per_m2": 2.07, "asymmetry": 0.29, "Vzz_axis": "at right angles to c", "isotope": "39K", "quadrupole_coupling_size_MHz": 3.02, "highest_NQR_line_MHz": 1.53}, "K3": {"Vzz_1e21_V_per_m2": -1.46, "asymmetry": 0.52, "Vzz_axis": "towards a neighbouring H", "isotope": "39K", "quadrupole_coupling_size_MHz": 2.13, "highest_NQR_line_MHz": 1.11}, "Pd1": {"Vzz_1e21_V_per_m2": null}, "Pd2": {"Vzz_1e21_V_per_m2": null}, "Pd3": {"Vzz_1e21_V_per_m2": null}, "H1": {"Vzz_1e21_V_per_m2": 0.85, "asymmetry": 0.01, "isotope": "2H", "quadrupole_coupling_size_MHz": 0.058, "highest_NQR_line_MHz": 0.044}, "H2": {"Vzz_1e21_V_per_m2": 0.89, "asymmetry": 0.03, "isotope": "2H", "quadrupole_coupling_size_MHz": 0.062, "highest_NQR_line_MHz": 0.047}, "H3": {"Vzz_1e21_V_per_m2": 0.93, "asymmetry": 0.1, "isotope": "2H", "quadrupole_coupling_size_MHz": 0.064, "highest_NQR_line_MHz": 0.05}, "H4": {"Vzz_1e21_V_per_m2": 0.024, "asymmetry": 0.06, "isotope": "2H", "quadrupole_coupling_size_MHz": 0.0017, "highest_NQR_line_MHz": 0.0013}}}, "ground_state": {"method": "r²SCAN", "program": "dft", "energy_above_hull_meV_per_atom": 12, "magnetic_order": "none"}, "notes_on_the_results": {"notes": ["In 10²¹ V/m², Vzz comes out as −30.6 (asymmetry 0.02) at Pd1, −27.1 (asymmetry 0.23) at Pd2 and −28.7 (asymmetry 0.02) at Pd3. That isn't given as a value, since it's what is left of large parts that cancel, on which our codes have disagreed."]}, "run_times": {"this_property": ["r²SCAN single point with electric field gradients (56 atoms, 36 k-points): 17 s on 16 vCPUs (AMD EPYC)."]}}